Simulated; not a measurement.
{"formula": "Sc3Mg2Pt3", "space_group": "P6_3/mcm", "property": "optical response and colour of a metal", "method": {"name": "r²SCAN", "program": "dft", "known_error": "In our tests on 21 metals, its reflectance near 633 nm missed the measured one by 4 percentage points in the median, but by 19 to 28 in copper, TiN and AuAl₂, and in an earlier test by 38 in VN."}, "notes": ["The spectrum is that of independent particles, without local fields or spin–orbit coupling. The free electrons' damping isn't calculated, but taken as 0.1 eV. The transitions between bands are smeared by 0.1 eV, and their lifetimes, which would smooth peaks and dips, are left out.", "A reflectance is a flat surface's at normal incidence, and the colour is that of its mirror reflection in daylight. They and ε are means over polarisations. The film is free-standing and has that mean ε, and the sunlight is AM1.5G. The sphere is far smaller than the wavelength, and a value for a range is a mean over photon energy.", "The lowest plasmon is taken as the first energy at which ε₁ rises through zero with an ε₂ under 2, or under 5 if that zero is sharp. The strongest peak of energy loss can lie far higher. Over 8 eV ε₁ often grazes zero, so the plasmon can be many eV wide, and another zero could have counted. Its energy hasn't been tested against measurement."], "structure": {"cell": {"a": 7.992, "c": 5.47}, "sites": [["Sc", "6g", 0.2694, 0, 0.25], ["Mg", "4d", "1/3", "2/3", 0], ["Pt", "6g", 0.6173, 0, 0.25]], "relaxed_in": "r²SCAN", "starting_structure": "a calculated one from the Alexandria database"}, "values": {"unscreened_plasma_energy_of_free_electrons_eV": 3.16, "least_unscreened_plasma_energy_over_polarisations_eV": 2.96, "polarisation_of_plasmon_and_onset": "none, as they are those of the mean ε", "lowest_plasmon_eV": 11.35, "interband_onset_eV": null, "reflectance_percent": {"450 nm": 44, "550 nm": 54, "633 nm": 60, "650 nm": 61}, "permittivity_at_633_nm": {"ε1": -6.9, "ε2": 15}, "interband_ε2": {"0.5 eV": 59, "0.75 eV": 60, "1 eV": 43, "1.25 eV": 37, "1.5 eV": 27, "2 eV": 14, "3 eV": 11, "5 eV": 8.8}, "plasmonic_quality_−ε1/ε2_at_633_nm": 0.47, "colour_CIELAB": {"L*": 78, "a*": 4, "b*": 10, "C*": 11}, "sunlight_absorbed_by_an_opaque_piece_percent": 39, "daylight_through_a_10_nm_film_percent": 34, "width_of_hyperbolic_range_eV": 0.0, "absorption_of_a_small_sphere_in_water_um2_per_um3": {"400 to 700 nm": 21, "700 to 1350 nm": 4.5}, "mean_interband_ε2_from_800_to_2500_nm": 45}, "ground_state": {"method": "r²SCAN", "program": "dft", "energy_above_hull_meV_per_atom": 0, "magnetic_order": "none"}, "notes_on_the_results": {"notes": ["The free electrons' plasma energy is 3.16 eV (3.3 across c and 3.0 along c). The mean ε₁ first rises through zero at 2.80 eV, but with an ε₂ of 11 that is too damped to count as a plasmon. The lowest zero that is sharp, or has little loss, is the plasmon at 11.35 eV.", "The mean ε₂ of the transitions between bands is already over 1 at 0.3 eV, the lowest energy that is looked at, so no onset is given. A clear window, in which it stays under 1 just above the plasmon, is looked for only where the plasmon lies under 5 eV.", "At 633 nm, depending on the polarisation, it reflects 58% across c and 63% along c, a contrast of 5 points.", "The absorption of a small sphere of it in water has no strong, clear peak between 0.5 and 5 eV, but rises to 63 μm² per μm³ by 5 eV. The sphere's plasmon needs ε₁ near −3.5 and a small ε₂.", "From 2.52 eV to 3.42 eV, ε₁ is negative for one polarisation and positive for another, and that is the widest of several such stretches. But to count as hyperbolic it has to be larger in size than ε₂ in both, and no such range is 0.05 eV wide. Within that stretch it comes nearest at 2.72 eV, where ε is 0.98 + 11i across c and −2.5 + 12i along c."]}, "run_times": {"this_property": ["r²SCAN single point with independent-particle optics (16 atoms, 288 k-points, 257 bands, k·p interpolation between the k-points): 3.5 min on 4 vCPUs (AMD EPYC)."]}}